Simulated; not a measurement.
{"formula": "LiLa2SbO6", "space_group": "P2_1/c", "property": "lattice thermal conductivity", "of": {"temperature_K": 600}, "method": {"name": "the phonons' Boltzmann equation with three-phonon, four-phonon and isotope scattering, and wave-like tunnelling between branches, on forces from r²SCAN", "program": "The DFT code, phono3py 4.13 and FourPhonon 1.3, with our own scripts for the force constants", "known_error": "In our tests near 300 K, some in PBEsol, crystals that were too anharmonic for this method or had imaginary modes came out at 0.3 to 4 times the measured value."}, "notes": ["Wavevectors q are in the reciprocal axes of the conventional cell.", "The values leave out spin–orbit coupling.", "The remaining notes are on the crystal's structure and ground state.", "The gap in r²SCAN is typically 20 to 30% too narrow, by our tests."], "caution": "Some of these results are doubtful; see the notes after them.", "structure": {"cell": {"a": 5.625, "b": 5.734, "c": 9.744, "beta": 125.01}, "sites": [["Li", "2a", 0, 0, 0], ["La", "4e", 0.2383, 0.0452, 0.749], ["Sb", "2d", 0.5, 0, 0.5], ["O", "4e", 0.1725, 0.1969, 0.4549], ["O", "4e", 0.2566, 0.718, 0.4507], ["O", "4e", 0.349, 0.0264, 0.2598]], "relaxed_in": "r²SCAN", "starting_structure": "a measured one from the Crystallography Open Database"}, "values": {"conductivity_W_per_m_K": null}, "ground_state": {"method": "r²SCAN", "program": "dft", "energy_above_hull_meV_per_atom": 0, "magnetic_order": "none"}, "notes_on_the_results": {"notes": ["The conductivity isn't settled, since at 600 K the calculated widths of its phonons are on average 9.1% of their frequencies, and we trust this perturbation theory only up to 8%. Without four-phonon scattering, whose calculated rates are unsure once they are so high, the mean width would be 6.0%. The fitted force constants give no imaginary phonon.", "The solution itself came to 1.56 W/(m K), as a mean over directions. That and the figures below may be far off, and count as no values. In our tests, crystals that were too anharmonic mostly came out at 0.4 to 0.9 times their measured conductivities, but CuI at 4 times. The force constants were fitted to the forces in 70 randomly displaced supercells, with Born charges found by perturbation theory with r²SCAN.", "By direction, the solution came to 1.67 W/(m K) along a, 1.31 along b and 1.61 along c, and its principal values are 1.31, 1.59 and 1.78. The lowest lies along b.", "The heat capacity is 3.02 MJ/(m³ K). In displacements as large as classical thermal motion's, the cubic forces are 21% of the harmonic ones. The strongest bonds set that figure, which says little of a loosely held atom. Over all the modes, most of which carry little heat, the phonons' widths are on average 9.1% of their frequencies, and would be 6.0% without four-phonon scattering. Four-phonon collisions make 12% of the scattering of those that carry the heat.", "Half of the heat is carried by phonons below 51 cm⁻¹, and nine tenths below 212, in a spectrum that reaches 666. Half is carried by free paths of over 13 nm, in modes that hold 0.46% of the heat capacity. Half is carried by phonons that are faster than 2.7 km/s, and half by those that live longer than 3.3 ps. These medians follow whichever modes still carry the heat, so more scattering can raise them.", "By frequency, in steps of 50 cm⁻¹ from zero, the shares of the heat are 48, 34, 6, 2, 1, 1, 1, 1, 1 and 1%, with 5% above 500. By branch, counted from the lowest at each wavevector, the first 6 carry 22, 31, 22, 3, 2 and 1%, and the other 54 together 18%.", "These are the 8 modes with the largest shares of the heat on this mesh of 315 wavevectors, each with its number of equivalent wavevectors, its frequency, speed and lifetime, and their joint share: branch 3 at q = (1/9, 0, −1/5), ×2, 41 cm⁻¹, 5.2 km/s, 8.5 ps, 3.8%; branch 3 at q = (1/9, 0, 0), ×2, 45 cm⁻¹, 5.2 km/s, 7.9 ps, 3.8%; branch 2 at q = (0, 1/7, 0), ×2, 29 cm⁻¹, 3.3 km/s, 15 ps, 3.4%; branch 2 at q = (0, 0, 1/5), ×2, 29 cm⁻¹, 3.3 km/s, 17 ps, 3.2%; branch 2 at q = (1/9, 1/7, −1/5), ×4, 35 cm⁻¹, 3.1 km/s, 9.1 ps, 2.7%; branch 1 at q = (0, 0, 1/5), ×2, 27 cm⁻¹, 3.1 km/s, 14 ps, 2.5%; branch 2 at q = (1/9, 0, −1/5), ×2, 22 cm⁻¹, 3.0 km/s, 14 ps, 2.1%; branch 3 at q = (0, 0, 1/5), ×2, 42 cm⁻¹, 4.8 km/s, 5.0 ps, 2.1%. The modes nearest Γ also stand for the longer waves that the mesh misses, so their shares, and those of the lowest frequencies, depend on the mesh.", "It would be 10% higher without four-phonon scattering, the same with one isotope of each element, and the same by relaxation times, which treat every collision as resisting the flow. Tunnelling between modes gives 35% of it, or 0.54 W/(m K), which is left out of the shares of the heat above. Our own correction for the longest sound waves, which phono3py's mesh samples poorly, gives 12% of the conductivity. In grains of 100 nm, whose walls scatter every phonon, it is 1.40 W/(m K), or 90% as much. That includes 0.54 W/(m K) of tunnelling, which was calculated again with the walls' scattering added to the modes' widths. Of the heat in those grains, tunnelling aside, half is carried below 55 cm⁻¹ and nine tenths below 326, and the lowest three branches carry 71%. With tunnelling, the conductivity within such a grain is 1.48 W/(m K) along a, 1.20 along b and 1.44 along c. Tunnelling isn't calculated again for the mean values without four-phonon scattering and with one isotope of each element, but is held at 0.54 W/(m K).", "By the fitted force constants, the lowest optical mode at Γ is 75 cm⁻¹, with 73% of its kinetic energy on La, 16% on Sb and 11% on O; and the lowest mode of the waves that double the cell, at q = (0, 0, 1/2), is 61 cm⁻¹, with 64% of its kinetic energy on La, 21% on Sb and 15% on O. A mode can be low because its atoms are heavy, so these shares needn't show which atom is held most loosely.", "At 600 K its phonons are strongly damped. Heat then also shifts their frequencies, which is left out, and can change the value by a third or more.", "A separate calculation of its harmonic spectrum, by frozen waves, found no imaginary mode at its own wavevectors."]}, "run_times": {"this_property": ["Drawing of randomly displaced supercells: 2 s on 4 vCPUs (AMD EPYC).", "r²SCAN single point, 74 runs: from 5 s (60 atoms, 2×2×2 k-mesh) to 27 s (100 atoms, 9 k-points) on 16 vCPUs (AMD EPYC), summing to 18 min.", "r²SCAN DFPT permittivity and Born charges with their ground state (20 atoms, 36 k-points, further k-points of its own for the field's response): 15 s on 16 vCPUs (AMD EPYC).", "phono3py and FourPhonon, phonon Boltzmann transport with three-phonon scattering and randomly sampled four-phonon processes, after a fit of force constants to given forces (20 atoms, 315 three-phonon q-points): 7.7 min on 16 vCPUs (AMD EPYC).", "Together these used 7.0 vCPU-hours."]}}